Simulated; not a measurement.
{"formula": "La3MnIn3Ge2", "space_group": "P-62m", "property": "altermagnetism and spin splitting", "method": {"name": "r²SCAN", "program": "dft", "known_error": "Its classing of a given order agreed with a second analysis for all 137 antiferromagnets in our tests, so it is as sure as the calculated order and structure."}, "notes": ["The remaining notes are on the crystal's structure and ground state.", "r²SCAN can give a metal moments that are too large, or that the real one lacks, and can choose the wrong order."], "values": {"is_altermagnet": false, "largest_spin_moment_within_a_sphere_μB": 3.93}, "structure": {"cell": {"a": 7.649, "c": 4.473}, "sites": [["La", "3f", 0.4093, 0, 0], ["Mn", "1a", 0, 0, 0], ["In", "3g", 0.7586, 0, 0.5], ["Ge", "2d", "1/3", "2/3", 0.5]], "relaxed_in": "r²SCAN", "starting_structure": "a calculated one from the Alexandria database"}, "ground_state": {"method": "r²SCAN", "program": "dft", "energy_above_hull_meV_per_atom": 24, "magnetic_order": "antiferromagnetic"}, "notes_on_the_results": {"notes": ["In the calculated order, spins are opposed in all of the Mn–Mn pairs at 4.47 Å. The real crystal's pattern can be another.", "It isn't an altermagnet, since a translation takes one spin's atoms to the other's, which makes the two spins' bands the same at every k-point. None of the orders that were searched is one."]}}